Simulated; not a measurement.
{"formula": "Y4Sc3", "space_group": "C2/m", "property": "a calculation that gave no result", "of": {"calculation": "the spins' linear response", "settings": {"transition": "Néel", "functional": "r2SCAN"}}, "method": {"name": "the spins' linear response, for the crystal as relaxed in r²SCAN", "program": "dft"}, "notes": ["The remaining notes are on the crystal's structure and ground state.", "r²SCAN can give a metal moments that are too large, or that the real one lacks, and can choose the wrong order."], "structure": {"cell": {"a": 11.135, "b": 5.104, "c": 7.377, "beta": 94.93}, "sites": [["Y", "4i", 0.1452, 0, 0.4246], ["Y", "4i", 0.4317, 0, 0.2754], ["Sc", "2a", 0, 0, 0], ["Sc", "4i", 0.2814, 0, 0.8604]], "relaxed_in": "r²SCAN", "starting_structure": "a calculated one from the Alexandria database"}, "ground_state": {"method": "r²SCAN", "program": "dft", "energy_above_hull_meV_per_atom": 96, "magnetic_order": "antiferromagnetic"}, "notes_on_the_results": {"notes": ["The calculation in r²SCAN gave no ordering temperature. The response couldn't be completed, as happens where a moment dies on the finer mesh or the state is unstable, so there are no values."]}, "run_times": {"this_calculation": ["r²SCAN single point (14 atoms, 36 k-points, spin-polarised, light settings): 29 s on 4 vCPUs (Intel Xeon).", "r²SCAN single point with exchange couplings, stopped by an error (14 atoms, 252 k-points, spin-polarised): 5.2 min on 16 vCPUs (Intel Xeon).", "Together these used 86 vCPU-minutes."]}}